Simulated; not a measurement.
{"formula": "K2AgMnCl6", "space_group": "C2/m", "property": "band gap", "method": {"name": "HSE06, without phonons or spin–orbit coupling", "program": "dft", "known_error": "In our tests HSE06 and r²SCAN disagreed on which magnets are half-metals, as on Co₂MnSi and Co₂FeSi, and we have no test of one spin's gap against measurement."}, "notes": ["HSE06 exaggerates a metal's splitting of the spins, and can make a half-metal of one that really has no such gap, or no moments.", "The calculation keeps the crystal's symmetry, so it could miss a gap that needs orbitals or charges to order, or atoms to pair.", "The remaining notes are on the crystal's structure and ground state.", "r²SCAN+U+rVV10 can choose the wrong magnetic order, or give one to a crystal that really has none."], "caution": "The crystal's structure or ground state is in some doubt; see the notes after the results.", "values": {"band_gap_eV": 0.0, "gap_of_one_spin_eV": 4.94, "sizes_of_the_largest_moments_within_atomic_spheres_μB": {"Mn": 4.16, "Ag": 0.19}}, "structure": {"cell": {"a": 12.083, "b": 7, "c": 7.151, "beta": 125.57}, "sites": [["K", "4i", 0.2492, 0, 0.7443], ["Ag", "2a", 0, 0, 0], ["Mn", "2d", 0, 0.5, 0.5], ["Cl", "4i", 0.2556, 0, 0.1879], ["Cl", "8j", 0.036, 0.2572, 0.2978]], "relaxed_in": "r²SCAN+U+rVV10 (U = 1.7 eV on Mn)", "starting_structure": "a calculated one from the Open Quantum Materials Database"}, "ground_state": {"method": "r²SCAN+U+rVV10", "program": "dft", "energy_above_hull_meV_per_atom": 4, "band_gap_eV": 0.0, "magnetic_order": "ferromagnetic"}, "notes_on_the_results": {"notes": ["It is a half-metal in HSE06: the minority spin has a gap of 4.94 eV, with the Fermi level about 1.2 eV above the gap's lower edge.", "In r²SCAN+U+rVV10 it is a half-metal too.", "The remaining notes are on the crystal's structure and ground state.", "The crystal comes out as a metal with its U, which suits insulators: a U favours moments, and an order of charges or orbitals that would open a gap can be missed."]}, "run_times": {"this_property": ["HSE06 single point with band energies, 2 runs (10 atoms, 4×4×4 k-mesh, bands at 4 k-points, spin-polarised): 59 to 65 s each on 16 vCPUs (Intel Xeon).", "PBEsol+U single point, 2 runs (10 atoms, 16 k-points, spin-polarised): 10 to 12 s each on 4 vCPUs (Intel Xeon).", "PBEsol+U search for the lowest filling of the orbitals (10 atoms, 16 k-points, spin-polarised, light settings): 10 s on 4 vCPUs (Intel Xeon).", "Together these used 35 vCPU-minutes."]}}